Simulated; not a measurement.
{"formula": "Lu4Os7Ge6", "space_group": "Im-3m", "property": "magnetocrystalline anisotropy and orbital moments", "method": {"name": "r²SCAN with spin–orbit coupling, by second variation with a local stand-in for r²SCAN's exchange–correlation kernel in the spins' response", "program": "dft", "known_error": "We haven't tested its orbital moments against measurements."}, "notes": ["Orbital moments are means over a site's atoms, within atomic spheres, in second variation, and positive where parallel to the atom's spin.", "The finest k-mesh has 216 points, with 156 empty bands and a smearing of 0.1 eV.", "An element's sites are numbered as they come in the structure."], "caution": "The crystal's structure or ground state is in some doubt; see the notes after the results.", "values": {"anisotropy_constant_MJ_per_m3": null, "spin_magnetisation_T": 0.07, "orbital_moments_μB": {"spins along a": {"Os1": 0.014, "Os2": 0.046}}}, "structure": {"cell": {"a": 8.252}, "sites": [["Lu", "8c", 0.25, 0.25, 0.25], ["Os", "2a", 0, 0, 0], ["Os", "12d", 0.25, 0, 0.5], ["Ge", "12e", 0.3096, 0, 0]], "relaxed_in": "r²SCAN", "starting_structure": "a calculated one from the Materials Project"}, "ground_state": {"method": "r²SCAN", "program": "dft", "energy_above_hull_meV_per_atom": 16, "magnetic_order": "ferromagnetic", "kind_of_order_is_decided_in_this_method": false}, "notes_on_the_results": {"notes": ["Spin–orbit coupling is added to the collinear state by second variation. In r²SCAN the spin moments within atomic spheres are Os1 0.04, Os2 0.22 μB.", "The crystal and its order are cubic, so to second order in the coupling no direction is favoured. The fourth-order constant that is left isn't calculated. In a metal it is usually some hundredths of a MJ/m³, but can be much more where an atom has a large orbital moment.", "The remaining notes are on the crystal's structure and ground state.", "The magnetic order is undecided, since the lowest states are too close to rank with confidence. DFT often gives a metal weak moments that the real one lacks, so this one's may not be real.", "The moments vanish in a run with spin–orbit coupling, so the magnetic order that is given may exist only without it."]}, "run_times": {"this_property": ["r²SCAN single point with force-theorem magnetic anisotropy (17 atoms, 6×6×6 k-mesh, spin-polarised): 63 s on 16 vCPUs (AMD EPYC)."]}}